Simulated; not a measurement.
{"formula": "Cs6CdBr8", "space_group": "Fm-3m", "property": "refractive index and optical absorption", "method": {"name": "r²SCAN+rVV10 by independent particles, moved to HSE06's gap, without excitons, local fields, phonons or spin–orbit coupling", "program": "dft", "known_error": "In our tests on 54 crystals with direct gaps over 1.2 eV, it missed the refractive index measured below the gap by 3% on average, while Abbe numbers were about a quarter too high, and absorption near the edge was often only half the measured."}, "notes": ["The onsets rest on HSE06's gap, which is too narrow in such halides, and leave out excitons, which lower a real edge and so take back part of that error. In our tests on five, that gap lay from 1.5 eV under the measured edge of absorption to 0.3 above it.", "The remaining notes are on the crystal's structure and ground state.", "The gap of a halide in r²SCAN+rVV10 is typically 25 to 35% too narrow, by our tests."], "caution": "Some of these results are doubtful; see the notes after them.", "structure": {"cell": {"a": 14.176}, "sites": [["Cs", "24d", 0, 0.25, 0.25], ["Cd", "4a", 0, 0, 0], ["Br", "8c", 0.25, 0.25, 0.25], ["Br", "24e", 0.1997, 0, 0]], "relaxed_in": "r²SCAN+rVV10", "starting_structure": "a calculated one, made by putting other elements into a structure from the Materials Project or the Crystallography Open Database and relaxing it with the learned potential PET-OMat"}, "values": {"refractive_index_at_long_wavelengths": 1.63, "electronic_permittivity": 2.65, "refractive_index_at_589_nm": 1.65, "abbe_number": 33, "onset_of_direct_absorption_at_1_per_μm_eV": 4.62, "onset_above_band_gap_eV": 0.11, "onset_of_direct_absorption_at_10_per_μm_eV": 5.24, "direct_absorption_at_589_nm_per_μm": 0, "efficiency_of_an_ideal_solar_cell_0.5_μm_thick_by_direct_absorption_percent": 0.0}, "ground_state": {"method": "r²SCAN+rVV10", "program": "dft", "energy_above_hull_meV_per_atom": 66, "magnetic_order": "none"}, "notes_on_the_results": {"notes": ["Every transition is moved up by 0.66 eV, which makes the least direct gap 4.57 eV, as in HSE06. The band gap in HSE06 is 4.52 eV, and without phonons nothing is absorbed between the two.", "The transition across r²SCAN+rVV10's least direct gap, at Γ, is forbidden or nearly so: its Kane energy 2|p|²/m is under 0.01 eV. The first transition at that point whose mean Kane energy is 1 eV or more lies 0.04 eV higher.", "Up to 12 eV, the mean ε₂, smoothed by 0.1 eV, has 5 peaks, of which the lowest in energy and the most prominent are 0.88 at 5.4 eV, 1.9 at 6.6 eV, 4.0 at 8.0 eV and 3.3 at 10.2 eV.", "Spin–orbit coupling, which is left out, narrows the least direct gap by 0.09 eV, and may move the onsets by as much.", "The remaining notes are on the crystal's structure and ground state.", "Another structure of this formula, one from Alexandria in space group R-3, lies 23 meV per atom below the crystal."]}, "run_times": {"this_property": ["HSE06 single point with band energies (15 atoms, 2×2×2 k-mesh, bands at 1 k-point): 6 s on 16 vCPUs (AMD EPYC).", "r²SCAN+rVV10 single point with independent-particle optics (15 atoms, 3×3×3 k-mesh, 181 bands, k·p interpolation between the k-points): 37 s on 4 vCPUs (AMD EPYC).", "r²SCAN+rVV10 single point with independent-particle optics (15 atoms, 3×3×3 k-mesh, 1 k-point for the optics, 51 empty bands): 46 s on 4 vCPUs (Intel Xeon).", "Together these used 7.1 vCPU-minutes."]}}